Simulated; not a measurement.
{"formula": "MnPdZn2", "space_group": "Fm-3m", "property": "plasma frequency and Fermi velocity", "method": {"name": "r²SCAN", "program": "The DFT code and BoltzTraP2 26.3.1", "known_error": "In our tests on 28 metals, its plasma frequencies missed the measured ones by 13% in the median and were mostly too high, most of all in the magnets Fe and FeSn, at 1.7 and 2.6 times the measured."}, "notes": ["BoltzTraP2 interpolated the bands from 120 irreducible k-points. The sums over the Fermi surface are at 300 K, without spin–orbit coupling. The plasma frequency is Drude's, unscreened. All electrons are taken to have one mean free path λ, which isn't calculated. Correlations that make electrons heavier are left out.", "These are the figures of the magnetic order that is given, and can change much with that order.", "The remaining notes are on the crystal's structure and ground state.", "r²SCAN can give a metal moments that are too large, or that the real one lacks, and can choose the wrong order."], "values": {"plasma_frequency_eV": 7.12, "rms_fermi_velocity_1e5_m_per_s": 9.26, "resistivity_times_mean_free_path_1e-16_ohm_m2": 9.45, "spin_polarisation_of_current_percent": 50}, "structure": {"cell": {"a": 6.077}, "sites": [["Mn", "4a", 0, 0, 0], ["Pd", "4b", 0.5, 0.5, 0.5], ["Zn", "8c", 0.25, 0.25, 0.25]], "relaxed_in": "r²SCAN", "starting_structure": "a calculated one from the Open Quantum Materials Database"}, "ground_state": {"method": "r²SCAN", "program": "dft", "energy_above_hull_meV_per_atom": 5, "magnetic_order": "ferromagnetic"}, "notes_on_the_results": {"notes": ["The mean plasma frequency is 6.17 eV for the majority spin and 3.55 eV for the minority spin, which add in squares. In these sums the two spins have 0.15 and 0.16 states per eV and atom, with root-mean-square velocities of 11.5 and 6.45 × 10⁵ m/s. With one relaxation time, the current's spin polarisation is 50%, in favour of the majority spin."]}, "run_times": {"this_property": ["r²SCAN single point with band energies, 3 runs (4 atoms, 16×16×16 k-mesh, spin-polarised): from 18 s (bands at 56 k-points) to 27 s (bands at 320 k-points) on 4 vCPUs (Intel Xeon), summing to 72 s.", "BoltzTraP2, band interpolation and Boltzmann transport, 2 runs (4 atoms, 7 bands): 13 s (56 irreducible k-points) and 18 s (120 irreducible k-points) on 4 vCPUs (AMD EPYC).", "Together these used 6.9 vCPU-minutes."]}}